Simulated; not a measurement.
{"formula": "Fe2ScOsO8", "space_group": "Cmmm", "property": "Mössbauer parameters", "of": {"nucleus": "189Os"}, "method": {"name": "r²SCAN", "program": "dft", "known_error": "These runs use the DFT code's usual PAW data, as the ground state did."}, "notes": ["The parameters are for atoms at rest. Velocities are for the γ ray of 36.2 keV. They are calculated without the U, on the structure and in the magnetic order that r²SCAN+U gave. The coupling is eQVzz, for the ground level's tabulated quadrupole moment Q of +860 mb (Stone, IAEA, INDC(NDS)-0833, 2021).", "The hyperfine field rests on the calculated magnetic order, leaves out its orbital and dipolar parts, which can be as large, and isn't given as a value. It has hardly been tested at this nucleus, and may be several times off.", "The isomer shift is against a source of ¹⁸⁹Ir, from the density at the nucleus by a straight line that is fitted to the measured shifts of 5 sites. So few sites, none of them in an alloy, make the known error itself unsure, and three of them are complex ions, which we calculated in salts of our own choice. We haven't compared this nucleus's calculated couplings with measured ones.", "Spin–orbit coupling is left out, which can move the gradients at and beside Os. In our tests it moved some heavy elements' by next to nothing, and Bi's in Bi₂Se₃ by over half.", "The gradients are those of the magnetic state, whose order, uneven filling of the orbitals or slight distortion can give a site a gradient or an asymmetry that the structure's symmetry forbids.", "The gradient at Os depends on how its open d shell is filled, which spin–orbit coupling, left out here, can change. In our tests on four salts of Fe with nearly degenerate d orbitals, the splittings were mostly 1.6 to 3 times too large.", "Where the asymmetry is near 1, the signs and Vzz's axis say little.", "The remaining notes are on the crystal's structure and ground state.", "The magnetic orders were compared without spin–orbit coupling, which is strong on Os, and can change which is lowest.", "r²SCAN+U can choose the wrong magnetic order, or give one to a crystal that really has none."], "caution": "The crystal's structure or ground state is in some doubt; see the notes after the results.", "values": {"sites": {"Os": {"isomer_shift_mm_per_s": -1.49, "quadrupole_coupling_mm_per_s": -9.18, "Vzz_1e21_V_per_m2": -12.9, "asymmetry": 0.82, "Vzz_axis": "along c", "contact_hyperfine_field_T": null}}}, "structure": {"cell": {"a": 6.52, "b": 6.558, "c": 6.152}, "sites": [["Fe", "4k", 0, 0, 0.2391], ["Sc", "2b", 0.5, 0, 0], ["Os", "2c", 0.5, 0, 0.5], ["O", "4g", 0.1908, 0, 0], ["O", "4h", 0.2154, 0, 0.5], ["O", "8n", 0, 0.3029, 0.2745]], "relaxed_in": "r²SCAN+U (U = 2.5 eV on Fe)", "starting_structure": "a calculated one, made by putting other elements into a structure from the Materials Project or the Crystallography Open Database and relaxing it with the learned potential PET-OMat"}, "ground_state": {"method": "r²SCAN+U", "program": "dft", "energy_above_hull_meV_per_atom": 63, "magnetic_order": "antiferromagnetic"}, "notes_on_the_results": {"notes": ["At Os the calculation gives a contact hyperfine field of size 36.4 T.", "By Löwdin's projections in the DFT code, Os's d orbitals hold 5.51 electrons, and dxy + dx²−y² − (dxz + dyz)/2 − dz² is −0.19, with z along the axis of Vzz. These counts move charge from anions to cations, so they compare only between sites with like neighbours, and to about 0.03 electron. A positive imbalance makes Vzz more positive, but uneven p orbitals, which aren't counted, often outweigh it.", "The remaining notes are on the crystal's structure and ground state.", "The electrons with a U may settle in several states, and this is the lowest that a search found in this cell.", "The crystal has moments on Os, which has no U, and in our tests on such compounds the gap in r²SCAN+U was typically a third of HSE06's."]}, "run_times": {"this_property": ["r²SCAN single point with electric field gradients (24 atoms, 147 k-points, spin-polarised): 1.9 min on 4 vCPUs (Intel Xeon).", "r²SCAN single point (24 atoms, 32 k-points, spin-polarised): 76 s on 4 vCPUs (Intel Xeon).", "r²SCAN single point, 2 runs (24 atoms, 147 k-points, spin-polarised): 20 to 46 s each on 16 vCPUs.", "Together these used 30 vCPU-minutes."]}}